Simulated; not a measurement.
{"formula": "RbAuPuTe3", "space_group": "Cmcm", "property": "magnetic ground state among collinear orders", "method": {"name": "r²SCAN+rVV10", "program": "dft", "known_error": "On compounds of Ce, Yb and the actinides in our tests, it told rightly whether a magnet has a net moment or is an antiferromagnet in 29 of 41, and gave moments to 30 of 43 that have no magnetic order."}, "notes": ["The moments are spins alone, and a site's is that within a sphere whose radius is about 0.4 of its atom's shortest bond.", "A label such as Te1 counts that element's sites, in the structure's order.", "The values with spin–orbit coupling rest on a further run, with no atom moved and the spins started along c. All the others leave it out. A small change in an actinide's spin doesn't show that the coupling matters little.", "A partly filled 5f shell has several states in r²SCAN, and a calculation can end in one that is up to 0.1 eV per atom above the lowest, with another gap and another ranking of the magnetic orders. In our tests, r²SCAN's volumes for metals with moments on plutonium ran from 6% too small to 10% too large.", "The moments on plutonium are the spins alone, without the orbital moment, which opposes the spin and is usually as large or larger. The real moments on plutonium, and their order, may be quite different, and in many such metals they vanish. With five 5f electrons plutonium's real moment is about 1 μB at most, and with six it is zero, so a larger spin here doesn't mean a larger real moment.", "DFT can miss strong correlation in the 5f bands of plutonium, so the real states at the Fermi level may be quite different.", "r²SCAN+rVV10 can give a metal moments that are too large, or that the real one lacks, and can choose the wrong order."], "caution": "Some of these results are doubtful; see the notes after them.", "values": {"magnetic_order": "antiferromagnetic", "kind_of_order_is_decided_in_this_method": false, "net_moment_μB_per_formula_unit": 0.0, "site_moments_μB": {"Au": [0.1, -0.1], "Pu": [4.6, -4.6], "Te1": [0.14, -0.14], "Te2": [0.13, -0.13]}, "with_spin_orbit": {"sizes_of_spin_moments_μB": {"Pu": 4.36}}, "without_it_on_the_same_k_points": {"sizes_of_spin_moments_μB": {"Pu": 4.61}}, "list_of_orders": [{"order": "the ground state's order (spins opposed in none of the Pu–Pu pairs at 4.40 Å, none at 5.63 Å and all at 8.31 Å)", "energy_meV_per_magnetic_atom": -3.2}, {"order": "parallel spins", "energy_meV_per_magnetic_atom": 0}, {"order": "spins opposed in half of the Pu–Pu pairs at 4.40 Å, half at 5.63 Å and 3/4 at 8.31 Å", "energy_meV_per_magnetic_atom": 0.2}, {"order": "spins opposed in none of the Pu–Pu pairs at 4.40 Å, all at 5.63 Å and all at 8.31 Å", "energy_meV_per_magnetic_atom": 4.3}, {"order": "spins opposed in all of the Pu–Pu pairs at 4.40 Å, none at 5.63 Å and half at 8.31 Å", "energy_meV_per_magnetic_atom": 10.0}]}, "structure": {"cell": {"a": 4.401, "b": 16.029, "c": 11.267}, "sites": [["Rb", "4c", 0, 0.2461, 0.25], ["Au", "4c", 0, 0.537, 0.25], ["Pu", "4a", 0, 0, 0], ["Te", "4c", 0, 0.928, 0.25], ["Te", "8f", 0, 0.3697, 0.5475]], "relaxed_in": "r²SCAN+rVV10", "starting_structure": "a calculated one from the Alexandria database"}, "ground_state": {"method": "r²SCAN+rVV10", "program": "dft", "energy_above_hull_meV_per_atom": 1}, "notes_on_the_results": {"notes": ["By their coarse meshes of k-points, the list's energies can be several meV off.", "The magnetic order is undecided, since the lowest states are too close to rank with confidence. One of them has a net moment of 4.0 μB per formula unit, and the values are for another. Spins are parallel out to 7.15 Å, and opposed in all of the Pu–Pu pairs at 8.31 Å and in none at 8.80 Å. The spins form alternating (010) layers, 8.0 Å apart.", "This is the lowest state found from ten collinear starts. The list's distances and energies, per Pu, are from rougher runs with fewer k-points, on the structure relaxed from parallel spins. With the full k-points, and relaxed only where that promised a gain, this state lies 2.8 meV per Pu below parallel spins. Relaxing this order promised next to no gain, so its structure is the one to which the parallel start relaxed. The list leaves out further states, from +5.8 up.", "Spin–orbit coupling takes the ground state's density of states at the Fermi level from 0.27 to 0.14 per eV per atom."]}}